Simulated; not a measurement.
{"formula": "ZrSiO4", "space_group": "I4_1/amd", "property": "a dopant's or impurity's charge states, levels and formation energy", "of": {"defect": "Mn on Zr's site"}, "series": ["Guests on Zr's site in ZrSiO4 (I4_1/amd)", "Mn on Zr's site in different crystals"], "results": {"r²SCAN": {"method": {"name": "r²SCAN supercell at one k-point, searched from several starting structures in PBEsol, corrected for its size, and set against HSE06's band edges, with the energies of the states that are stable or nearly so from a larger supercell of 252 atoms", "program": "VASP 6.6.1 for the supercells and the alignment of the band edges, and our DFT code for the host's permittivities, gap in HSE06 and competing phases, with our own scripts for the search, the relaxations and the size correction", "known_error": "As it's run here, against 45 measured levels of 3d metals on a site (19 in Si or Ge), this method was 0.21 eV off on average, or 17% of the gap (101% at worst), and mostly too high, where guessing mid-gap is 24% off. Any that it didn't find in the gap (8) count as at its edge. That missed our pass mark, since it often mistook the change from one guest to another. As it's run here, 30 levels of 3d metals were 0.19 eV from measured ones on average, or 22% of their mean depth, and mostly too high. Any that it didn't find in the gap (1) count as at its edge. The tests of the method as it's run here weren't blind: the calculation, and our rules for which values count, were refined after results on those cases had been seen, though nothing was fitted to them. With earlier builds and no larger supercell, a blind test passed our mark on 28 levels of Ti to Cu, nearly all in tetrahedral semiconductors, whose depths were 0.18 eV from measured ones on average (21% of the mean depth), though both in gaps of over 3.5 eV were 0.8 eV too high. Formation energies were checked only for 8 interstitial 3d metals in Si, and were 0.43 eV (16%) from measured ones on average, and mostly too low.", "formation_energies": "They are VASP's, all lowered by 0.03 eV, which is our DFT code's difference from it on single points at a charge of −2, each with its own elements. That is because VASP's PAW files here are lighter. At a charge of +1 the shifted energy still lies about 0.13 eV above our DFT code's."}, "values": {"host_band_gap_in_HSE06_eV": 6.45, "stable_charges": [1, 0, -1, -2], "further_charges_may_be_stable": true, "transition_levels": [{"charges": "+1/0", "above_valence_band_eV": null, "below_conduction_band_eV": null}, {"charges": "0/-1", "above_valence_band_eV": 1.85, "below_conduction_band_eV": 4.6}, {"charges": "-1/-2", "above_valence_band_eV": 3.18, "below_conduction_band_eV": 3.27}], "formation_energy_with_fermi_level_at_valence_band_top_eV": {"+1": null, "0": 3.01, "-1": 4.86, "-2": 8.04}, "formation_energy_with_fermi_level_in_mid_gap_eV": 1.59, "growth_for_these_energies": {"favours_the_defect": "most", "chemical_potentials_from_elements_at_0_K_eV": {"Mn": -4.0, "Zr": -9.29}, "in_equilibrium_with": ["solid MnO₂ from the Materials Project", "solid SiO₂ from the Materials Project"]}, "unpaired_electrons": {"+1": 4, "0": 3, "-1": 4, "-2": 5}, "capture_of_a_carrier": {"charge_before": -1, "captures": "electron", "zero_phonon_line_eV": 3.27, "relaxation_energy_eV": 1.13, "mean_phonon_energy_meV": 81, "huang_rhys_factor": 13.9, "classical_barrier_to_nonradiative_capture_eV": 1.01, "emission_peak_if_radiative_eV": 2.14, "emission_width_at_300_K_eV": 0.74}}, "bader_charges": {"method": "Bader's partition of r²SCAN's density in our DFT code, on VASP's structures and spins, in units of e. They are usually much smaller than formal charges.", "by_the_cell's_charge": {"+1": {"guest": 2.07, "atom_that_it_replaces": 2.77, "nearest_neighbours": [{"element": "O", "count": 6, "mean_charge": -1.4, "in_the_perfect_crystal": -1.52}]}, "0": {"guest": 2.07, "atom_that_it_replaces": 2.77, "nearest_neighbours": [{"element": "O", "count": 6, "mean_charge": -1.41, "in_the_perfect_crystal": -1.52}]}, "−1": {"guest": 1.93, "atom_that_it_replaces": 2.77, "nearest_neighbours": [{"element": "O", "count": 8, "mean_charge": -1.5, "in_the_perfect_crystal": -1.52}]}, "−2": {"atom_that_it_replaces": 2.77, "nearest_neighbours": [{"element": "O", "count": 8, "mean_charge": -1.54, "in_the_perfect_crystal": -1.52}]}}}, "second_code": {"method": "Our DFT code repeated the stable states in r²SCAN as single points on VASP's structures and spins, with its own PAW files and its own energies of the elements. It then searched each for a lower electronic state, with the spin free and the atoms held. The structures, the band edges, any change in a larger supercell and any hydrogen-like estimate are taken from the first calculation, so those aren't checked.", "levels_above_valence_band": {"(0/−1)": {"VASP_eV": 1.85, "dft_eV": 1.92, "difference_as_percent_of_the_gap": 1.1}, "(−1/−2)": {"VASP_eV": 3.18, "dft_eV": 3.22, "difference_as_percent_of_the_gap": 0.6}}, "formation_energy_from_the_elements_in_mid_gap": {"VASP_eV": 6.91, "dft_eV": 6.88, "difference_as_percent": -0.4}, "search_by_charge": {"+1": "It found no state more than 0.05 eV lower.", "0": "It found no state more than 0.05 eV lower.", "−1": "It found no state more than 0.05 eV lower.", "−2": "It found no state more than 0.05 eV lower."}}}, "HSE06": {"method": {"name": "HSE06 supercell at one k-point, with the atoms relaxed from where r²SCAN left them after a search in PBEsol, and also from where the other hybrid did, and corrected for its size, with r²SCAN's changes of energy in a larger supercell of 252 atoms", "program": "Our DFT code, after the semilocal runs in VASP 6.6.1, with our own scripts for the search, the relaxations and the size correction", "known_error": "As it's run here, against 45 measured levels of 3d metals on a site (19 in Si or Ge), this method was 0.18 eV off on average, or 16% of the gap (101% at worst), where guessing mid-gap is 24% off. Any that it didn't find in the gap (7) count as at its edge. That missed our pass mark, since it often mistook the change from one guest to another. As it's run here, 30 levels of 3d metals were 0.18 eV from measured ones on average, or 21% of their mean depth. Any that it didn't find in the gap (5) count as at its edge. The tests of the method as it's run here weren't blind: the calculation, and our rules for which values count, were refined after results on those cases had been seen, though nothing was fitted to them."}, "values": {"host_band_gap_eV": 6.46, "stable_charges": [1, 0, -1, -2], "transition_levels": [{"charges": "+1/0", "above_valence_band_eV": 0.52, "below_conduction_band_eV": 5.94}, {"charges": "0/-1", "above_valence_band_eV": 1.26, "below_conduction_band_eV": 5.2}, {"charges": "-1/-2", "above_valence_band_eV": 2.79, "below_conduction_band_eV": 3.66}], "capture_of_a_carrier": {"charge_before": -1, "captures": "electron", "zero_phonon_line_eV": 3.66, "relaxation_energy_eV": 1.51, "mean_phonon_energy_meV": 78, "huang_rhys_factor": 19.4, "classical_barrier_to_nonradiative_capture_eV": 0.77, "emission_peak_if_radiative_eV": 2.16, "emission_width_at_300_K_eV": 0.85}}, "second_code": {"method": "For a random sample, VASP repeated this study in HSE06 with its own PAW files, from the same structures of r²SCAN's, which it relaxed. It shares the host's gap, the step from the supercell's k-point to the valence-band top, the permittivity and r²SCAN's changes in a larger supercell. It tried only the spins that r²SCAN had, and made no search for a lower state.", "levels_above_valence_band": {"(+1/0)": {"dft_eV": 0.52, "VASP_eV": 0.51, "difference_as_percent_of_the_gap": -0.1}, "(0/−1)": {"dft_eV": 1.26, "VASP_eV": 1.22, "difference_as_percent_of_the_gap": -0.7}, "(−1/−2)": {"dft_eV": 2.79, "VASP_eV": 2.69}}, "formation_energy_from_the_elements_in_mid_gap": {"dft_eV": 6.12, "VASP_eV": 6.14, "difference_as_percent": 0.4}}}, "DD-RSH-CAM": {"method": {"name": "DD-RSH-CAM supercell at one k-point, with the atoms relaxed from where r²SCAN left them after a search in PBEsol, and also from where the other hybrid did, and corrected for its size, with r²SCAN's changes of energy in a larger supercell of 252 atoms", "program": "Our DFT code, after the semilocal runs in VASP 6.6.1, with our own scripts for the search, the relaxations and the size correction", "known_error": "As it's run here, against 42 measured levels of 3d metals on a site (19 in Si or Ge), this method was 0.23 eV off on average, or 19% of the gap (89% at worst), where guessing mid-gap is 24% off. Any that it didn't find in the gap (7) count as at its edge. That missed our pass mark, since it often mistook the change from one guest to another. It gave no value for 3 more. As it's run here, 27 levels of 3d metals were 0.44 eV from measured ones on average, or 51% of their mean depth. We count that as a miss. Any that it didn't find in the gap (7) count as at its edge. It gave no value for 3 more, which may be the harder ones. The tests of the method as it's run here weren't blind: the calculation, and our rules for which values count, were refined after results on those cases had been seen, though nothing was fitted to them."}, "values": {"host_band_gap_eV": 8.0, "stable_charges": null, "transition_levels": [{"charges": "+3/+1", "above_valence_band_eV": null, "below_conduction_band_eV": null}, {"charges": "+1/-1", "above_valence_band_eV": null, "below_conduction_band_eV": null}, {"charges": "-1/-2", "above_valence_band_eV": null, "below_conduction_band_eV": null}, {"charges": "-2/-3", "above_valence_band_eV": null, "below_conduction_band_eV": null}]}, "second_code": {"method": "For a random sample, VASP repeated this study in DD-RSH-CAM with its own PAW files, from the same structures of r²SCAN's, which it relaxed. It shares the host's gap, the step from the supercell's k-point to the valence-band top, the permittivity and r²SCAN's changes in a larger supercell. It tried only the spins that r²SCAN had, and made no search for a lower state.", "differences": "At a charge of +3 the state has 2 unpaired electrons in our DFT code, but 4 unpaired electrons in VASP."}}}, "formation_energy_from_the_elements_in_mid_gap": {"about": "The guest comes from its element at 0 K, and any atom that it replaces returns to its own, so no compound limits their chemical potentials. The Fermi level is in the middle of HSE06's gap, and each method has its own lowest charge there. The elements have r²SCAN's structures and magnetic orders in each method, but for weak moments and moves worth under 0.05 eV, and any change that r²SCAN found in a larger supercell is added in each. Unless it's noted otherwise, the r²SCAN and rev-vdW-DF2 values are VASP's, shifted by our DFT code's difference from it on single points in r²SCAN. The HSE06 value comes from the same code and supercells as its levels, with no dispersion forces. The rev-vdW-DF2 value comes from single points in VASP on r²SCAN's structures and spins, at each charge within 0.5 eV of the lowest in r²SCAN. HSE06's and rev-vdW-DF2's formation energies haven't been checked against measurements. The charge in mid-gap is −2 in r²SCAN, −2 in HSE06, −1 in rev-vdW-DF2. HSE06's value rests on elemental Mn and Zr, and a hybrid is poorly suited to a magnetic metal.", "r²SCAN": {"program": "VASP, shifted towards our DFT code", "charge": -2, "energy_eV": 6.88}, "HSE06": {"program": "our DFT code", "charge": -2, "energy_eV": 6.12, "by_charge_with_fermi_level_at_valence_band_top_eV": {"+1": 8.0, "0": 8.52, "−1": 9.78, "−2": 12.58}}, "rev-vdW-DF2": {"program": "VASP, shifted towards our DFT code", "charge": -1, "energy_eV": 7.14}, "agreement": {"on_the_sign": "they agree", "spread_eV": 1.02, "spread_as_percent_of_the_mean_size": 15}}, "explaining_quantities": {"about": "These are for the first supercell, and the charges that came out stable, except those whose energy is only an estimate. Each functional relaxes from the last one's structure, and stops once it's predicted to gain under 8 meV more (16 in r²SCAN, after its first step), so distances may be a few hundredths of an Å off its own minimum, or still the last one's. One k-point can split bonds that should be equal, by as much as 6% for a soft centre in a narrow gap, and so a splitting of that size doesn't show a real distortion. A guest's move off its site may be false too. Orbitals are Kohn–Sham ones at the supercell's one k-point, which misses the band edges, and count from that functional's own valence-band top with no correction for the cell's charge, so they aren't transition levels. The nearest atoms needn't all be bonded.", "host_band_edges_on_r²SCAN's_structure_with_the_mean_potentials_aligned": {"r²SCAN": {"valence_band_top_eV": 0.0, "conduction_band_bottom_eV": 5.23}, "HSE06": {"valence_band_top_eV": -0.82, "conduction_band_bottom_eV": 5.63}}, "host_static_permittivity_in_r²SCAN_principal_values": [11.9, 12.6, 12.6], "r²SCAN": {"moments_and_shares": "within VASP's atomic spheres", "nearest_atoms_of_the_replaced_atom_Å": {"O": [2.13, 2.13, 2.13, 2.13, 2.28, 2.28, 2.28, 2.28]}, "by_charge": {"+1": {"is_settled": false, "nearest_atoms_Å": {"O": [1.9, 1.91, 1.94, 1.94, 2.11, 2.12, 2.81], "Si": [2.64]}, "guest_off_its_site_Å": 0.44, "largest_move_of_a_host_atom_Å": 0.16, "the_cell's_moment_μB": 4, "moment_on_the_guest_μB": 2.96, "highest_filled_orbital": {"eV": 0.06, "percent_on_the_guest": 0}, "lowest_empty_orbital": {"eV": 0.22, "percent_on_the_guest": 0}}, "0": {"no_atom_moved_in_this_functional": true, "nearest_atoms_Å": {"O": [1.93, 1.93, 1.94, 1.94, 2.11, 2.11, 2.78], "Si": [2.67]}, "guest_off_its_site_Å": 0.4, "largest_move_of_a_host_atom_Å": 0.18, "the_cell's_moment_μB": 3, "moment_on_the_guest_μB": 2.98, "highest_filled_orbital": {"eV": 0.17, "percent_on_the_guest": 0}, "lowest_empty_orbital": {"eV": 1.18, "percent_on_the_guest": 58}}, "-1": {"nearest_atoms_Å": {"O": [2.02, 2.02, 2.06, 2.06, 2.35, 2.36, 2.44, 2.44]}, "guest_off_its_site_Å": 0.05, "largest_move_of_a_host_atom_Å": 0.13, "the_cell's_moment_μB": 4, "moment_on_the_guest_μB": 3.77, "highest_filled_orbital": {"eV": 0.36, "percent_on_the_guest": 56}, "lowest_empty_orbital": {"percent_on_the_guest": 67}}, "-2": {"nearest_atoms_Å": {"O": [2.17, 2.17, 2.17, 2.17, 2.42, 2.42, 2.42, 2.43]}, "guest_off_its_site_Å": 0.0, "largest_move_of_a_host_atom_Å": 0.15, "the_cell's_moment_μB": 5, "moment_on_the_guest_μB": 4.59, "highest_filled_orbital": {"eV": 2.52, "percent_on_the_guest": 79}, "lowest_empty_orbital": {"eV": 5.24, "percent_on_the_guest": 0}}}}, "HSE06": {"moments_and_shares": "Hirshfeld's and Voronoi's, in our DFT code", "nearest_atoms_of_the_replaced_atom_Å": {"O": [2.14, 2.14, 2.14, 2.14, 2.27, 2.27, 2.27, 2.27]}, "by_charge": {"+1": {"nearest_atoms_Å": {"O": [1.88, 1.88, 1.93, 1.93, 2.13, 2.13, 2.84], "Si": [2.63]}, "guest_off_its_site_Å": 0.46, "largest_move_of_a_host_atom_Å": 0.17, "the_cell's_moment_μB": 4, "moment_on_the_guest_μB": 3.01, "highest_filled_orbital": {"eV": 0.05, "percent_on_the_guest": 0}, "lowest_empty_orbital": {"eV": 1.26, "percent_on_the_guest": 0}}, "0": {"nearest_atoms_Å": {"O": [1.89, 1.89, 1.93, 1.93, 2.14, 2.14, 2.82], "Si": [2.64]}, "guest_off_its_site_Å": 0.45, "largest_move_of_a_host_atom_Å": 0.17, "the_cell's_moment_μB": 3, "moment_on_the_guest_μB": 3.03, "highest_filled_orbital": {"eV": 0.2, "percent_on_the_guest": 0}, "lowest_empty_orbital": {"eV": 2.43, "percent_on_the_guest": 51}}, "-1": {"nearest_atoms_Å": {"O": [1.97, 1.97, 2.15, 2.16, 2.16, 2.16, 2.63, 2.63]}, "guest_off_its_site_Å": 0.24, "largest_move_of_a_host_atom_Å": 0.15, "the_cell's_moment_μB": 4, "moment_on_the_guest_μB": 3.73, "highest_filled_orbital": {"eV": 0.33, "percent_on_the_guest": 25}, "lowest_empty_orbital": {"eV": 3.28, "percent_on_the_guest": 65}}, "-2": {"nearest_atoms_Å": {"O": [2.18, 2.18, 2.18, 2.18, 2.42, 2.42, 2.42, 2.42]}, "guest_off_its_site_Å": 0.0, "largest_move_of_a_host_atom_Å": 0.15, "the_cell's_moment_μB": 5, "moment_on_the_guest_μB": 4.61, "highest_filled_orbital": {"eV": 1.79, "percent_on_the_guest": 67}, "lowest_empty_orbital": {"eV": 6.46, "percent_on_the_guest": 0}}}}, "DD-RSH-CAM": {"moments_and_shares": "Hirshfeld's and Voronoi's, in our DFT code", "nearest_atoms_of_the_replaced_atom_Å": {"O": [2.14, 2.14, 2.14, 2.14, 2.27, 2.27, 2.27, 2.27]}, "by_charge": {"+3": {"is_settled": false, "nearest_atoms_Å": {"O": [1.88, 1.89, 1.94, 1.96, 2.23, 2.27, 2.59], "Si": [2.68]}, "guest_off_its_site_Å": 0.46, "largest_move_of_a_host_atom_Å": 0.29, "the_cell's_moment_μB": 2, "moment_on_the_guest_μB": 3.64, "highest_filled_orbital": {"eV": -0.04, "percent_on_the_guest": 0}, "lowest_empty_orbital": {"eV": 2.8}}, "+1": {"is_settled": false, "nearest_atoms_Å": {"O": [1.89, 1.89, 1.91, 1.96, 2.19, 2.19, 2.72], "Si": [2.64]}, "guest_off_its_site_Å": 0.46, "largest_move_of_a_host_atom_Å": 0.27, "the_cell's_moment_μB": 4, "moment_on_the_guest_μB": 3.45, "highest_filled_orbital": {"eV": 0.04, "percent_on_the_guest": 0}, "lowest_empty_orbital": {"eV": 3.26, "percent_on_the_guest": 36}}, "-1": {"is_settled": false, "nearest_atoms_Å": {"O": [1.98, 1.98, 2.15, 2.16, 2.17, 2.17, 2.63, 2.63]}, "guest_off_its_site_Å": 0.25, "largest_move_of_a_host_atom_Å": 0.15, "the_cell's_moment_μB": 4, "moment_on_the_guest_μB": 3.81, "highest_filled_orbital": {"eV": 0.13, "percent_on_the_guest": 0}, "lowest_empty_orbital": {"eV": 5.13, "percent_on_the_guest": 69}}, "-2": {"is_settled": false, "nearest_atoms_Å": {"O": [2.2, 2.2, 2.2, 2.2, 2.42, 2.42, 2.42, 2.42]}, "guest_off_its_site_Å": 0.0, "largest_move_of_a_host_atom_Å": 0.15, "the_cell's_moment_μB": 5, "moment_on_the_guest_μB": 4.68, "highest_filled_orbital": {"eV": 0.83, "percent_on_the_guest": 48}, "lowest_empty_orbital": {"eV": 7.98, "percent_on_the_guest": 0}}, "-3": {"is_settled": false, "nearest_atoms_Å": {"O": [2.2, 2.2, 2.21, 2.21, 2.4, 2.4, 2.43, 2.43]}, "guest_off_its_site_Å": 0.01, "largest_move_of_a_host_atom_Å": 0.16, "the_cell's_moment_μB": 4, "moment_on_the_guest_μB": 4.68, "highest_filled_orbital": {"eV": 5.95, "percent_on_the_guest": 0}, "lowest_empty_orbital": {"eV": 8.03, "percent_on_the_guest": 0}}}}}, "structure": {"host": {"relaxed_in": "r²SCAN", "relaxed_by": "our DFT code", "origin_choice": 2, "cell": {"a": 6.623, "c": 5.988}, "sites": [["Zr", "4a", 0, 0.75, 0.125], ["Si", "4b", 0, 0.25, 0.375], ["O", "16h", 0, 0.066, 0.1958]], "starting_structure": "a measured one from the Crystallography Open Database"}, "defect_in_r²SCAN": {"supercell_vectors_Å": [[6.623, -6.623, 5.988], [6.623, 6.623, 5.988], [-6.623, -6.623, 5.988]], "the_16_nearest_atoms_from_the_guest_by_charge_Å": {"+1, not settled": [["O", -1.17, 0.0, 1.5], ["O", 1.19, 0.0, 1.49], ["O", 0.01, -1.94, 0.0], ["O", 0.01, 1.94, 0.0], ["O", -1.95, 0.0, -0.82], ["O", 1.96, 0.0, -0.83], ["Si", 0.01, 0.0, 2.64], ["O", 0.0, 1.28, -2.5], ["O", 0.0, -1.28, -2.51], ["Si", 0.01, -3.22, 1.06], ["Si", 0.01, 3.22, 1.06], ["Si", 0.02, 0.0, -3.46], ["Zr", -3.33, 0.0, 1.05], ["Zr", 3.35, 0.0, 1.05], ["Si", -3.18, 0.0, -1.91], ["Si", 3.2, 0.0, -1.91]], "0": [["O", -1.18, 0.0, 1.53], ["O", 1.18, 0.0, 1.53], ["O", 0.0, 1.94, 0.05], ["O", 0.0, -1.94, 0.06], ["O", -1.96, 0.0, -0.77], ["O", 1.96, 0.0, -0.77], ["Si", 0.0, 0.0, 2.67], ["O", 0.0, -1.3, -2.46], ["O", 0.0, 1.32, -2.48], ["Si", 0.0, 0.0, -3.38], ["Si", 0.0, 3.22, 1.09], ["Si", 0.0, -3.23, 1.09], ["Zr", -3.33, 0.0, 1.09], ["Zr", 3.33, 0.0, 1.08], ["Si", -3.18, 0.0, -1.87], ["Si", 3.18, 0.0, -1.87]], "-1": [["O", 1.99, 0.0, -0.34], ["O", -1.99, 0.0, -0.34], ["O", 0.0, -2.01, 0.43], ["O", 0.0, 2.01, 0.43], ["O", 0.0, 1.26, -1.98], ["O", 0.0, -1.27, -1.99], ["O", -1.27, 0.0, 2.08], ["O", 1.27, 0.0, 2.08], ["Si", 0.0, 0.0, -2.97], ["Si", 0.0, 0.0, 3.05], ["Si", 3.22, 0.0, -1.43], ["Si", -3.22, 0.0, -1.43], ["Si", 0.0, -3.23, 1.52], ["Si", 0.0, 3.23, 1.52], ["Zr", 0.0, 3.27, -1.46], ["Zr", 0.0, -3.27, -1.46]], "-2": [["O", 2.13, 0.0, -0.39], ["O", -2.13, 0.0, -0.39], ["O", 0.0, 2.13, 0.4], ["O", 0.0, -2.13, 0.4], ["O", 0.0, 1.28, -2.05], ["O", 0.0, -1.28, -2.05], ["O", 1.28, 0.0, 2.05], ["O", -1.29, 0.0, 2.06], ["Si", 0.0, 0.0, -3.0], ["Si", 0.0, 0.0, 3.01], ["Zr", 0.0, -3.25, -1.48], ["Zr", 3.25, 0.0, 1.48], ["Zr", 0.0, 3.26, -1.48], ["Zr", -3.26, 0.0, 1.48], ["Si", 3.3, 0.0, -1.49], ["Si", -3.31, 0.0, -1.48]]}}}, "notes": {"on all the methods": ["Charges from +3 to −3 were calculated, in a supercell of 96 atoms whose images lie 11.1 Å apart. There, at one mean-value k-point, away from Γ, VASP relaxed 74 defect structures with PBEsol, and then, with r²SCAN, the best at each charge that the defect held. A relaxation stops, often at its first step in the second functional, once it is predicted to gain under 4 meV more in the first or 8 meV in the second (16 after its first step), and that gain is counted. One that runs out of steps may have up to 50 meV left. The size correction (after Kumagai and Oba) uses a static permittivity of 11.9 to 12.6 by axis. Of the structures in PBEsol, 24 began from random distortions, at charges of +1, 0, −1 and −2, and seven of these came to no usable end. Where PBEsol left other forms near the best there, the lowest few were relaxed in r²SCAN too. Last, nine in PBEsol began from the best structure of a nearby charge. That stage found no clearly lower state that is counted. Since the first supercell's size can decide between close structures, one more of them, at a charge of −1, was relaxed in r²SCAN in a larger one too. No clearly lower state came of that.", "Only the nearest neighbours are listed, so longer bonds may be left out.", "Every value leaves out spin–orbit coupling, which in r²SCAN hardly changes the host's gap.", "The host was relaxed with its symmetry kept. On a coarser k-mesh that both codes took, VASP's gap with the supercell's PAW files differs from our DFT code's in HSE06 by +0.007 eV (+0.1%), and in DD-RSH-CAM by +0.024 eV (+0.3%).", "DD-RSH-CAM's share of exact exchange comes from the electronic permittivity in r²SCAN, and wasn't made self-consistent. Fitted to the screening in the random-phase approximation on r²SCAN's bands, its inverse range is 1.47 Å⁻¹.", "The search can still miss a lower structure. In 91 settled defects of a random sample, twelve further random starting structures at each charge that they held lowered the least energy at some Fermi level by over 0.1 eV in 11, in r²SCAN's first supercell. The median of those falls was 0.4 eV (17% of the gap), and the largest 1.9 eV. Counting unstable charges too, 27 of 424 states fell by over 0.1 eV. This record's values include no such further random structures.", "To scale any error here, 0.1 eV is 1.6% of this crystal's gap in HSE06. The tests and other runs of ours that the methods' notes cite mostly used earlier builds of the programs."], "on r²SCAN": ["At a charge of −3, HSE06's search found another spin lower, by up to 4.25 eV. That may not have been run or counted in r²SCAN, so its energy there may be too high, and a level wrong or missing.", "Aligned by the mean electrostatic potential, HSE06's valence-band top lies 0.82 eV below r²SCAN's, and its conduction-band bottom 0.40 eV above r²SCAN's, whose gap is 5.23 eV with the supercell's settings. Unless it is said below, a deep level stays put while those edges move, so its depth changes by that edge's shift.", "With r²SCAN, VASP also relaxed the states that are stable or nearly so in a larger supercell, of 252 atoms whose images lie 14.5 Å apart, and corrected them likewise. That changed their energies by −0.04 eV at +1, −0.06 eV at 0, −0.09 eV at −1 and +0.05 eV at −2. The results include those changes, while the structures and the relaxation that follows a capture are the first cell's. Any other charge takes the change of the nearest one that was repeated. Counting from the valence-band top, the first cell alone gave (+1/0) at 0.87 eV; (0/−1) at 1.88 eV; (−1/−2) at 3.04 eV. Not all of that is settled. A still larger cell might move (−1/−2) by up to as much again, either way.", "It isn't clear whether one of its orbitals shifts with a band edge from r²SCAN to HSE06, which leaves its donor level (between 5.60 and 6.41 eV below the conduction-band bottom) unsettled.", "At a charge of +1, with four unpaired electrons and 73% of the atoms' spin on one Mn, it has 6 O at 1.90 to 2.12 Å, where Zr had 8 O at 2.14 to 2.27 Å (of which 2 O are now 2.81 Å away), and lies 0.4 Å off the site. At a charge of 0, with three unpaired electrons and 93% of the atoms' spin on one Mn, it has 6 O at 1.93 to 2.11 Å, where Zr had 8 O at 2.14 to 2.27 Å (of which 2 O are now 2.79 Å away), and lies 0.4 Å off the site. At a charge of −1, with four unpaired electrons and 95% of the atoms' spin on one Mn, it has 8 O at 2.02 to 2.44 Å, where Zr had 8 O at 2.14 to 2.27 Å. At a charge of −2, with five unpaired electrons and 96% of the atoms' spin on one Mn, it has 8 O at 2.17 to 2.43 Å, where Zr had 8 O at 2.14 to 2.27 Å.", "At a charge of −1 the defect can capture an electron from the conduction-band bottom, which frees 3.27 eV. The atoms then move, by 1.8 amu^½ Å in mass-weighted distance, and give 1.13 eV to phonons, so the emission peaks at 2.14 eV. Of that relaxation, 0.38 eV is the correction for the cell's size, mostly for the ions' polarisation beyond it. The motion and its forces are only those within the cell. By the forces that set off that motion, the phonons' mean energy is 81 meV, and so the Huang–Rhys factor is 14. That makes the band 0.71 eV wide at half its height in the cold, and 0.74 eV at 300 K. The two states' parabolas cross 1.0 eV up, which is the classical barrier to capture without light. Any error in HSE06's gap passes into these energies. Stiff modes rule the phonons' mean energy, so the Huang–Rhys factor is a lower bound. This isn't the light of a transition within Mn's own d or f shells, which wasn't calculated. The electron is taken from its band's edge, though by this method it first traps itself in this crystal, by 0.57 eV, which would lower the zero-phonon line by as much. In our tests of an earlier version of this method in GaN, emission peaks were 0.15 to 0.9 eV too low, or 4 to 26% of its gap.", "At a charge of −1 at least one starting structure didn't settle, or moved atoms too far out for this cell, and is left out. Where Mn has a partly filled d or f shell, its levels are less sure, since r²SCAN misplaces such a shell.", "These numbers aren't settled, and are only for information. With the Fermi level at the valence-band top, the formation energy came out at 2.15 eV at a charge of +1. Counted from the valence-band top, the runs put the level (+1/0) at 0.85 eV.", "No formation energy is given at a charge of +3 or −3, where the spin that lay lowest in PBEsol had some of its charge in a band, so that the one that was kept may be an excited state.", "O₂ is taken as no richer than at 1000 K and 1 bar, and all else is at 0 K. With the Fermi level less than 2.43 eV below the conduction-band bottom its energy is below zero, so it would form until it had pushed the Fermi level back.", "HSE06 often makes so wide a gap too narrow, by a few tenths of an eV or, in the widest, by over 2 eV, so levels may lie further from one edge or both than is given, and one just inside the true gap may be missed. The edges' error also passes into the formation energies of charged states, and of those with a shallow or localised carrier.", "The chemical potentials rest on energies at 0 K in r²SCAN, by our DFT code, of the elements, the host and any competing phases, each relaxed within its symmetry and searched for lower magnetic states in small cells. Those phases were picked from lists of known and predicted crystals by earlier calculations and learned potentials' estimates, so one may have been missed. Unmeasured cells that seem to be only the host with a little of the guest weren't counted.", "The formation energy depends only on the difference between the two chemical potentials, and other pairs may give the same."], "on HSE06": ["Our DFT code then relaxed the perfect cell and ten of the defect's structures in HSE06, on the same lattice. The perfect cell's atoms moved by up to 0.01 Å, which gained 0.02 eV, and the defect's structures were given the same moves beforehand. The valence-band top and the gap of 6.46 eV are HSE06's by our DFT code for the crystal's own cell, whose atoms were relaxed likewise, but on a k-mesh and with its symmetry kept. That widened the gap by 0.01 eV.", "At each structure's end our DFT code searched for a lower electronic state, with the net spin free. The atoms were held in that search, so it can miss a state that is lower only once they have moved. At a charge of −3 the state that counts is that search's, with four unpaired electrons, and lies 4.25 eV below the state with no net spin from which the search began, which is part of its gain on relaxing.", "At a charge of +3 the defect was also relaxed from the structure and spin that it has in DD-RSH-CAM, which gave the state that counts, whose gain on relaxing is from there. At a charge of −1 the defect was also relaxed from the structure and spin that it has in DD-RSH-CAM, which gave the state that counts, whose gain on relaxing is from there.", "With r²SCAN, VASP also relaxed the states that are stable or nearly so in a larger supercell, of 252 atoms whose images lie 14.5 Å apart, and corrected them likewise. That changed their energies by −0.04 eV at +1, −0.06 eV at 0, −0.09 eV at −1 and +0.05 eV at −2. HSE06 wasn't run in that cell, and its energies at those charges are given the same changes. A still larger cell might move a level by up to as much again, either way. Any other charge takes the change of the nearest one that was repeated.", "As the Fermi level rises through the gap, the defect's charge goes from +1 to 0, then −1, then −2. (+1/0) lies 0.52 eV above the valence-band top and 5.94 eV below the conduction-band bottom. (0/−1) lies 1.26 eV above the valence-band top and 5.20 eV below the conduction-band bottom. (−1/−2) lies 2.79 eV above the valence-band top and 3.66 eV below the conduction-band bottom.", "Counting from the valence-band top, the study from r²SCAN's energies, in HSE06's gap of 6.45 eV on r²SCAN's structure, has (+1/0) at 0.85 eV; (0/−1) at 1.85 eV; (−1/−2) at 3.18 eV. Not all of that study's levels are settled.", "At a charge of +1, with four unpaired electrons and 71% of the atoms' spin on one Mn, it has 6 O at 1.88 to 2.13 Å, where Zr had 8 O at 2.14 to 2.27 Å (of which 2 O are now 2.84 Å away), and lies 0.5 Å off the site. At a charge of 0, with three unpaired electrons and 93% of the atoms' spin on one Mn, it has 6 O at 1.89 to 2.14 Å, where Zr had 8 O at 2.14 to 2.27 Å (of which 2 O are now 2.83 Å away), and lies 0.5 Å off the site. At a charge of −1, with four unpaired electrons and 93% of the atoms' spin on one Mn, it has 6 O at 1.97 to 2.16 Å, where Zr had 8 O at 2.14 to 2.27 Å (of which 2 O are now 2.63 Å away). At a charge of −2, with five unpaired electrons and 92% of the atoms' spin on one Mn, it has 8 O at 2.18 to 2.42 Å, where Zr had 8 O at 2.14 to 2.27 Å.", "The defect's own relaxation in HSE06 gained 0.25 eV at +3, 0.04 eV at +1, 0.03 eV at 0, 0.00 eV at −1, 0.01 eV at −2 and 4.35 eV at −3.", "At a charge of −1 the defect can capture an electron from the conduction-band bottom, which frees 3.66 eV. The atoms then move, by 2.7 amu^½ Å in mass-weighted distance, and give 1.51 eV to phonons, so the emission peaks at 2.16 eV. Of that relaxation, 0.41 eV is the correction for the cell's size, mostly for the ions' polarisation beyond it. The motion and its forces are only those within the cell. By the forces that set off that motion, the phonons' mean energy is 78 meV, and so the Huang–Rhys factor is 19. That makes the band 0.80 eV wide at half its height in the cold, and 0.85 eV at 300 K. The two states' parabolas cross 0.77 eV up, which is the classical barrier to capture without light. Any error in HSE06's gap passes into these energies. Stiff modes rule the phonons' mean energy, so the Huang–Rhys factor is a lower bound. This isn't the light of a transition within Mn's own d or f shells, which wasn't calculated. This hybrid's light, as it's calculated here, wasn't checked against measurement.", "At a charge of −1 at least one starting structure didn't settle, or moved atoms too far out for this cell, and is left out. Where Mn has a partly filled d or f shell, its levels are less sure, since its starting structures and spins come from semilocal functionals, and a hybrid too can misplace such a shell.", "HSE06 often makes so wide a gap too narrow, by a few tenths of an eV or, in the widest, by over 2 eV, so levels may lie further from one edge or both than is given, and one just inside the true gap may be missed.", "The search can miss holes that are trapped on separate anions, and the hybrid was given a further start for them only where its notes say so, on one choice of atoms. So a state with several holes may lie lower than any here, by some tenths of an eV or more, which would move or add levels on the valence band's side."], "on DD-RSH-CAM": ["Our DFT code then relaxed the perfect cell and nine of the defect's structures in DD-RSH-CAM, on the same lattice. The perfect cell's atoms moved by up to 0.01 Å, which gained 0.13 eV, and the defect's structures were given the same moves beforehand. The valence-band top and the gap of 8.00 eV are DD-RSH-CAM's by our DFT code for the crystal's own cell, whose atoms were relaxed likewise, but on a k-mesh and with its symmetry kept. That narrowed the gap by 0.01 eV. DD-RSH-CAM's share of exact exchange falls from 100% at short range to 26% at long range, which is the inverse of the crystal's electronic permittivity, and is half way between at 0.3 Å. Where a band edge is made of d levels whose shell isn't full, DD-RSH-CAM's gap can be far too wide: by 1 to 3 eV in the monoxides from MnO to NiO (Liu et al., 2020, J. Phys.: Condens. Matter 32, 015502). In our tests it is 0.7 eV too wide in TiO₂, whose shell is empty, and in LiCoO₂, whose cobalt has no moment, it is 6.5 eV where HSE06 gives 4.2.", "At each structure's end our DFT code searched for a lower electronic state, with the net spin free. The atoms were held in that search, so it can miss a state that is lower only once they have moved. At a charge of +3 the state that counts is that search's, with two unpaired electrons, and lies 7.93 eV below the state with no net spin from which the search began, which is part of its gain on relaxing.", "At a charge of −1 the defect was also relaxed from the structure and spin that it has in HSE06, which gave no clearly lower state that it holds tightly.", "With r²SCAN, VASP also relaxed the states that are stable or nearly so in a larger supercell, of 252 atoms whose images lie 14.5 Å apart, and corrected them likewise. That changed their energies by −0.04 eV at +1, −0.06 eV at 0, −0.09 eV at −1 and +0.05 eV at −2. DD-RSH-CAM wasn't run in that cell, and its energies at those charges are given the same changes. A still larger cell might move a level by up to as much again, either way. Any other charge takes the change of the nearest one that was repeated.", "As the Fermi level rises through the gap, the defect's charge seems to go from +3 to +1, then −1, then −2, then −3. (+3/+1) isn't settled: at a charge of +2, a further electron may well be held like the one before it, but this method can't show by how much. Whatever that state's energy, the charges +3 and +1 cross 1.05 eV above the valence-band top and 6.95 eV below the conduction-band bottom. The charge of +1 may not be stable at all, since the state at a charge of +2 may lie lower. (+1/−1) isn't settled, and came out 1.53 eV above the valence-band top and 6.47 eV below the conduction-band bottom. It takes more than one electron at once (negative U), and there the charge 0 lies 0.17 eV higher. (−1/−2) isn't settled, and came out 3.13 eV above the valence-band top and 4.87 eV below the conduction-band bottom. (−2/−3) isn't settled, and came out 7.62 eV above the valence-band top and 0.38 eV below the conduction-band bottom.", "Counting from the valence-band top, the study from r²SCAN's energies, in HSE06's gap of 6.4 eV, has (+1/0) at 0.85 eV; (0/−1) at 1.85 eV; (−1/−2) at 3.18 eV. That puts (+1/0) 5.60 eV, (0/−1) 4.60 eV and (−1/−2) 3.27 eV below HSE06's conduction-band bottom. Not all of that study's levels are settled.", "At a charge of +3, with two unpaired electrons and 50% of the atoms' spin on one Mn, it has 6 O at 1.88 to 2.27 Å, where Zr had 8 O at 2.15 to 2.26 Å (of which 2 O are now 2.59 to 2.97 Å away), and lies 0.5 Å off the site. At a charge of +1, with four unpaired electrons and 70% of the atoms' spin on one Mn, it has 6 O at 1.89 to 2.19 Å, where Zr had 8 O at 2.15 to 2.26 Å (of which 2 O are now 2.72 to 2.95 Å away), and lies 0.5 Å off the site. At a charge of −1, with four unpaired electrons and 94% of the atoms' spin on one Mn, it has 6 O at 1.98 to 2.17 Å, where Zr had 8 O at 2.15 to 2.26 Å (of which 2 O are now 2.63 Å away). At a charge of −2, with five unpaired electrons and 94% of the atoms' spin on one Mn, it has 8 O at 2.20 to 2.42 Å, where Zr had 8 O at 2.15 to 2.26 Å. At a charge of −3, with four unpaired electrons and 79% of the atoms' spin on one Mn, it has 8 O at 2.20 to 2.43 Å, where Zr had 8 O at 2.15 to 2.26 Å.", "The defect's own relaxation in DD-RSH-CAM gained 8.15 eV at +3, 0.41 eV at +1, 0.10 eV at 0, 0.09 eV at −1, 0.03 eV at −2 and 0.47 eV at −3.", "The following capture's numbers are only for information, and aren't settled, since its level isn't. At a charge of −1 the defect can capture an electron from the conduction-band bottom, which frees 4.87 eV. Of that relaxation, 0.42 eV is the correction for the cell's size, mostly for the ions' polarisation beyond it. The motion and its forces are only those within the cell. By the forces that set off that motion, the phonons' mean energy is 78 meV, and so the Huang–Rhys factor is 21. That makes the band 0.85 eV wide at half its height in the cold, and 0.89 eV at 300 K. The two states' parabolas cross 1.6 eV up, which is the classical barrier to capture without light. Any error in DD-RSH-CAM's gap passes into these energies.", "At a charge of −1 at least one starting structure didn't settle, or moved atoms too far out for this cell, and is left out. Where Mn has a partly filled d or f shell, its levels are less sure, since its starting structures and spins come from semilocal functionals, and a hybrid too can misplace such a shell.", "The search can miss holes that are trapped on separate anions, and the hybrid was given a further start for them only where its notes say so, on one choice of atoms. So a state with several holes may lie lower than any here, by some tenths of an eV or more, which would move or add levels on the valence band's side."]}, "run_times": ["HSE06 single point, with a search for lower states, in our DFT code, 2 runs (96 atoms): 1,055 to 1,209 s each on 8 vCPUs (Intel Xeon).", "HSE06 relaxation, with a search for lower states, in our DFT code, 11 runs (96 atoms): 445 to 8,281 s each on 8 vCPUs (AMD EPYC, Intel Xeon).", "HSE06 band edges of the host in our DFT code (12 atoms): 14 s on 16 vCPUs (AMD EPYC).", "HSE06 relaxation of the host's own cell in our DFT code (12 atoms): 37 s on 8 vCPUs (Intel Xeon).", "HSE06 band edges of the host in our DFT code (12 atoms): 145 s on 8 vCPUs (Intel Xeon).", "DD-RSH-CAM single point, with a search for lower states, in our DFT code, 2 runs (96 atoms): 566 to 1,234 s each on 8 vCPUs (AMD EPYC, Intel Xeon).", "DD-RSH-CAM relaxation, with a search for lower states, in our DFT code, 10 runs (96 atoms): 405 to 27,023 s each on 8 vCPUs (AMD EPYC, Intel Xeon).", "DD-RSH-CAM band edges of the host in our DFT code (12 atoms): 18 s on 16 vCPUs (AMD EPYC).", "DD-RSH-CAM relaxation of the host's own cell in our DFT code (12 atoms): 68 s on 8 vCPUs (AMD EPYC).", "DD-RSH-CAM band edges of the host in our DFT code (12 atoms): 216 s on 8 vCPUs (Intel Xeon).", "HSE06 single point of a reference in our DFT code, 2 runs (2 to 29 atoms): 41 to 1,838 s each on 8 vCPUs (AMD EPYC).", "r²SCAN single point, with a search for lower states, in our DFT code, 5 runs (96 atoms): 99 to 276 s each on 8 vCPUs (AMD EPYC, Intel Xeon).", "r²SCAN single point of a reference in our DFT code, 2 runs (2 to 29 atoms): 8 to 104 s each on 8 vCPUs (AMD EPYC)."]}